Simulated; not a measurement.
{"film": "amorphous In–W oxide (In:W = 5:1)", "defect": "one added H", "series": "Added H atoms in amorphous In–W oxide (In:W = 5:1), from site to site", "method": "Plane-wave PAW DFT in our DFT code, at the one k-point (¼, ¼, ¼) and at the film's own fixed lattice. r²SCAN found the structures, with the middle of a smooth cutoff at 330 eV in the searches and then at 540 eV. HSE06, DD-PBE0 and HISS are single points at those structures, at 510 eV. DD-PBE0 has 1/ε∞ = 0.258 of exact exchange, by the film's calculated ε∞, and HISS is a double range-separated hybrid. An even number of electrons was relaxed without spin, and then tested for a lower magnetic state in r²SCAN, but in the hybrids' single points only at saddles with a narrow gap, and where W has about a fifth or more of r²SCAN's highest filled level. \"HSE06, relaxed\" is no single point, but has each structure converged again in HSE06. At each charge DFT relaxed starting structures about the site, and for a full shell that stayed there a learned potential proposed more. The lowest form at the site was taken, which needn't be the lowest in the cell. Where hops were searched, it then settled, step by step, into any lower minimum that it reaches with its electrons kept, either over less than 0.2 eV or, if that minimum is no hop away, by a way no higher than its lowest hop. Values are for the settled form unless they say otherwise. No search was made for single electrons on one or two W ions, which r²SCAN may not hold. H was searched throughout one sphere, of radius 3.5 Å about an O, so its forms lie at different places. At +1 it's a hydroxyl. At −1 it was searched as H⁻ on metal, and separately as a hydroxyl beside two electrons that metals trap within 4.2 Å of the H, and a level takes the lower of those in each method unless it says otherwise. That second search mostly began by drawing two metals together as the O between them made way, or by making room for a lone pair on any Sn, Sb or Ge. It had no learned potential, hops or settling, so how fast its form arises is unknown, and charge 0 wasn't started from it. A hop moves an O or H by over 1.5 Å to another site, or changes what an H is bonded to. It keeps any trapped electrons at every minimum and saddle on its way, and in r²SCAN has a barrier back of at least 0.15 eV. Its barrier is r²SCAN's highest saddle over the start, with no zero-point energy or correction for images. Where it has several, those within 0.1 eV of that one were tested too, and some lower ones, as where its prefactor is large. Its rate adds the waiting time over any of them that lengthens the wait by a quarter or more in some method. An untested one may still be the slowest. A rate is along that one way, and counts no time in any minimum but the start. A hop's end may fall further. A single hop may be undone, so these aren't the activation energies of diffusion. Climbing-image nudged elastic bands (NEBs) ran towards the likeliest neighbouring minima. A saddle was sought at each hump, and any that converged was relaxed down both sides, until saddles, or NEBs with no hump, joined the two ends, or a few rounds had run. The lowest hops found are given, with each sort of end in turn. Rates are from harmonic transition-state theory with quantum modes and no thermal expansion, times Skodje and Truhlar's tunnelling factor for a parabolic barrier. A prefactor is one saddle's rate divided by exp(−barrier/kT), so it includes the zero-point energy, which the barrier leaves out. Every method's rate has r²SCAN's prefactor, in which any other mode within 15 cm⁻¹ of zero counts as 15. The modes are the whole cell's, at the lower cutoff. Structures and charges are r²SCAN's. A metal counts as bonded to O and to H within 2.65 and 2.45 Å for In and 2.55 and 2.25 Å for W. A bond to O is broken or made if it passes that by 0.15 Å on both sides. Coordinates are in Å from the O, the vacant site, the H or the middle of two H.", "film's_making": "The film is modelled by 6 cubic and periodic cells of 165 atoms, with no surface and no hydrogen of their own. They're fully oxidised (In at +3, W at +6), so no cation dopes them, and they have no carriers. A learned potential cooled each from a melt, at 30 K/ps from 1,900 to 700 K, at no pressure. Its cations began mixed at random, and cells so small can't show whether they would separate. r²SCAN relaxed the cells to zero pressure, though a cube keeps a shear stress, mostly of 1 to 2 GPa, and aged them: it put a vacancy (neutral, and +2) or a proton at each O, or a hydride beside each metal atom, relaxed, undid that and relaxed again, and kept forms that were over 0.04 eV lower with no O–O or metal–metal bond. A wider search can still find lower ones. A sputtered or ALD film isn't made so, and its structure may differ.", "known_errors": "A random sample of defects was repeated, across some tens of amorphous oxides of In or Sn with various other cations. At the same structures, 55 r²SCAN barriers differed in VASP by 0.04 eV (root mean square; 5% of their mean). Against the RPA at the same structures, 227 barriers differed by 14% of their mean in r²SCAN, 8% in HSE06, 7% in DD-PBE0 and 18% in HISS (root mean squares). On average r²SCAN's were 7% lower, and HISS's 7% higher. The following tests are of the same methods in amorphous In–Ga–Zn oxides, and not in this film. At 34 sites r²SCAN's search was repeated with twice the effort and another seed. Of their 50 lowest barriers, 37 stayed within 0.05 eV. The rest moved by a median of 24%, and three several-fold, mostly as the defect began in another form. At the full cutoff and with opposite finite differences, 12 hops' r²SCAN prefactors moved by 0.08 of a decade (root mean square; 20%), but the harmonic approximation itself wasn't tested. Converged again in cells eight times as large, in r²SCAN at the lower cutoff, 61 barriers moved by 0.10 eV (root mean square; 12% of their mean), and most where the defect rearranges the film widely. Nine more had saddles whose filled level lay over r²SCAN's conduction edge or within 0.3 eV of it, and at least four of those ionised. Even with their electrons kept at the defect, the nine fell by 25% on average (17% in HSE06 at those structures), and two by over 75%. ", "lab_check": "Nothing that this method gives for defects in this film has been checked against measurements. Against six measured amorphous oxides with Sn or Mg, HSE06's gaps were on average 31% too narrow, and HISS's and DD-PBE0's 12 and 15% off (root mean squares). What follows is of the same method in oxides of In, Ga and Zn alone. We found no measurement of single hops in a film, or of H⁻'s, so only H⁺'s long-range diffusion was tested. For H⁺ in crystalline In₂O₃, HSE06's diffusivity at 450 °C was 6 times the measured one, within our bar of 30 times, but its activation energy was 44% (0.21 eV) too high, which misses our bar of 25%. In amorphous InGaZnO₄, HSE06's diffusivity (a geometric mean of eight cells) was off from four measured ones by a factor of 12 (from the logarithms' root mean square), within the bar of 30, being about 12 times too low at 100 °C and 19 times too high at 400. Its activation energy was 54% (0.44 eV) over the slope through those four, which misses the bar of 25%, and the other methods' were 46 to 68% over. The search was widened after the first comparison, in which HSE06 had a factor of 14 and 61%. The four are from one study, by way of a later paper's figure, of films rich in H whose ratio we took to be 1:1:1, and don't lie on one line: deuterium's slope up to 200 °C is 0.89 eV, and H's from 300 °C is 1.29. In crystalline ZnO, where we set no bar as measured slopes disagree, HSE06's diffusivity at 300 °C was about 85 times two measured ones, which traps may lower. Models of films' anneals and transistors' drift that were built on like calculations have missed their tests against measurements.", "cell": {"atoms": "In50 W10 O105", "side_Å": 13.28, "film's_density_g/cm³": 6.73}, "site": "cell 2, site 163, an O that was chosen at random, apart from its cell's others", "charges": [{"charge": "+1", "start": {"hydrogen_is": "a hydroxyl", "hydrogen": [{"nearest_O_Å": 0.973, "next_O_Å": 2.29, "between_those_O_Å": 2.98, "nearest_O's_metals": "In at 2.17 Å (5 O), In at 2.27 Å (5 O)", "Bader_charge_e": 0.59}]}, "search": "18 relaxations at neighbouring places, 37 NEBs and 49 saddles", "hops": [{"hop": "the proton moves to another O", "saddles_on_the_way": 1, "H_moves_Å": [1.59], "film's_change": {"furthest_move": "In by 0.86 Å", "move_over_0.5_Å": "1 In and 1 O", "bonds_made": "3 In–O"}, "saddle": {"its_unstable_mode_moves_most": "H", "hydrogen": [{"nearest_O_Å": 1.233, "next_O_Å": 1.26, "between_those_O_Å": 2.43, "nearest_O's_metals": "In at 2.16 Å (6 O), In at 2.22 Å (6 O), In at 2.42 Å (6 O)", "Bader_charge_e": 0.6}], "atoms_within_3.5_Å_of_the_moving_H_xyz": "H 0.00 0.00 0.00; O 0.25 0.71 0.98; O 0.20 -0.48 -1.15; In 1.76 1.23 -0.84; O 0.68 -2.23 1.00; In 1.67 -0.54 2.04; In -1.42 0.26 -2.32; O 0.13 2.31 -1.57; In 0.82 -2.72 -1.06; O 3.01 0.54 0.72; In -1.40 2.96 -0.33; In -0.50 1.67 2.83; O -2.96 -0.92 -1.53", "imaginary_wavenumber_cm⁻¹": 1166}, "end": {"hydrogen_is": "a hydroxyl", "hydrogen": [{"nearest_O_Å": 0.969, "next_O_Å": 2.45, "between_those_O_Å": 2.87, "nearest_O's_metals": "In at 2.23 Å (6 O), In at 2.26 Å (6 O), In at 2.54 Å (5 O)", "Bader_charge_e": 0.58}]}, "end_over_the_start_eV": {"r²SCAN": -0.11, "HSE06": -0.02, "DD-PBE0": -0.03, "HISS": 0.08, "HSE06, relaxed": -0.02}, "barrier_eV": {"r²SCAN": 0.45, "HSE06": 0.58, "DD-PBE0": 0.59, "HISS": 0.78, "HSE06, relaxed": 0.54}, "barrier's_range_across_methods": {"eV": 0.33, "percent_of_their_mean": 57}, "repeats": [{"method": "r²SCAN in VASP 6.6.1, with its usual PAW potentials (In_d, W_sv, O and H), at 600 eV and at the same k-point and structures. Where a filled level lies within 0.5 eV of the conduction edge, the lower of a singlet and a triplet is taken. A charged cell's PBEsol start warns of BRMIX, as it begins from neutral atoms.", "barrier_eV": 0.43}], "zero-point_change_eV": -0.14, "rates": {"100 °C": {"prefactor_THz": 1100.0, "log10_of_the_rate_per_second": {"r²SCAN": 9.0, "HSE06": 7.2, "DD-PBE0": 7.1, "HISS": 4.5, "HSE06, relaxed": 7.7}, "range_in_decades": 4.5, "H's_rate_over_D's": 6.3}, "250 °C": {"prefactor_THz": 220.0, "log10_of_the_rate_per_second": {"r²SCAN": 10.0, "HSE06": 8.8, "DD-PBE0": 8.7, "HISS": 6.8, "HSE06, relaxed": 9.1}, "range_in_decades": 3.2, "H's_rate_over_D's": 3.5}, "400 °C": {"prefactor_THz": 100.0, "log10_of_the_rate_per_second": {"r²SCAN": 10.6, "HSE06": 9.7, "DD-PBE0": 9.6, "HISS": 8.1, "HSE06, relaxed": 9.9}, "range_in_decades": 2.5, "H's_rate_over_D's": 2.6}}}, {"hop": "the proton moves to another O", "saddles_on_the_way": 5, "at_the_highest": "H turns on its O", "H_moves_Å": [4.05], "film's_change": {"furthest_move": "In by 0.96 Å", "move_over_0.5_Å": "2 In and 5 O", "bonds_broken": "1 In–O", "bonds_made": "7 In–O"}, "saddle": {"its_unstable_mode_moves_most": "H", "hydrogen": [{"nearest_O_Å": 0.988, "next_O_Å": 1.82, "between_those_O_Å": 2.64, "nearest_O's_metals": "In at 2.13 Å (5 O), In at 2.20 Å (5 O)", "Bader_charge_e": 0.59}], "atoms_within_3.5_Å_of_the_moving_H_xyz": "H 0.00 0.00 0.00; O 0.95 0.12 0.23; O -1.31 -1.24 0.25; In 1.32 -1.60 -0.97; In 0.23 1.22 2.00; O -1.50 1.84 0.93; O 0.19 1.99 -1.72; O -0.35 -1.05 -2.48; In -3.00 -0.09 0.11; In -1.26 0.79 -2.84; O 1.09 2.95 0.86; In 2.35 2.23 -0.66; In -1.68 -2.50 -1.55; O 0.14 -3.38 -0.63; In -0.82 3.35 -0.43", "imaginary_wavenumber_cm⁻¹": 241}, "end": {"hydrogen_is": "a hydroxyl", "hydrogen": [{"nearest_O_Å": 1.007, "next_O_Å": 1.6, "between_those_O_Å": 2.59, "nearest_O's_metals": "In at 2.13 Å (5 O), In at 2.17 Å (5 O), In at 2.47 Å (5 O)", "Bader_charge_e": 0.61}]}, "end_over_the_start_eV": {"r²SCAN": 0.18, "HSE06": 0.38, "DD-PBE0": 0.38, "HISS": 0.61, "HSE06, relaxed": 0.39}, "barrier_eV": {"r²SCAN": 0.52, "HSE06": 0.71, "DD-PBE0": 0.71, "HISS": 0.92, "HSE06, relaxed": 0.71}, "barrier's_range_across_methods": {"eV": 0.41, "percent_of_their_mean": 57}, "zero-point_change_eV": -0.06, "rates": {"100 °C": {"prefactor_THz": 41.0, "log10_of_the_rate_per_second": {"r²SCAN": 6.6, "HSE06": 4.1, "DD-PBE0": 4.1, "HISS": 1.1, "HSE06, relaxed": 4.0}, "range_in_decades": 5.5, "H's_rate_over_D's": 1.3}, "250 °C": {"prefactor_THz": 33.0, "log10_of_the_rate_per_second": {"r²SCAN": 8.5, "HSE06": 6.7, "DD-PBE0": 6.7, "HISS": 4.6, "HSE06, relaxed": 6.6}, "range_in_decades": 3.9, "H's_rate_over_D's": 1.3}, "400 °C": {"prefactor_THz": 30.0, "log10_of_the_rate_per_second": {"r²SCAN": 9.6, "HSE06": 8.2, "DD-PBE0": 8.2, "HISS": 6.5, "HSE06, relaxed": 8.1}, "range_in_decades": 3.0, "H's_rate_over_D's": 1.3}}}, {"hop": "the proton moves to another O", "saddles_on_the_way": 1, "H_moves_Å": [1.33], "film's_change": {"furthest_move": "In by 0.96 Å", "move_over_0.5_Å": "2 In and 1 O", "bonds_broken": "2 In–O", "bonds_made": "4 In–O"}, "saddle": {"its_unstable_mode_moves_most": "H", "hydrogen": [{"nearest_O_Å": 1.173, "next_O_Å": 1.31, "between_those_O_Å": 2.42, "nearest_O's_metals": "W at 2.11 Å (5 O), In at 2.20 Å (6 O), In at 2.34 Å (6 O)", "Bader_charge_e": 0.61}], "atoms_within_3.5_Å_of_the_moving_H_xyz": "H 0.00 0.00 0.00; O 0.36 -0.74 0.83; O 0.09 0.57 -1.18; In 0.71 -1.97 -0.96; O 0.27 2.15 1.32; In 1.44 2.18 -0.54; In 1.47 0.71 2.28; O -1.97 -1.90 0.69; W -0.81 -2.04 2.03; In -1.57 1.51 -2.06; O -1.07 -2.07 -2.10; O -3.09 0.33 -1.23; O -0.86 -0.80 3.29", "imaginary_wavenumber_cm⁻¹": 975}, "end": {"hydrogen_is": "a hydroxyl", "hydrogen": [{"nearest_O_Å": 0.979, "next_O_Å": 2.08, "between_those_O_Å": 2.73, "nearest_O's_metals": "W at 2.21 Å (5 O), In at 2.22 Å (6 O), In at 2.31 Å (6 O)", "Bader_charge_e": 0.6}]}, "end_over_the_start_eV": {"r²SCAN": 0.3, "HSE06": 0.4, "DD-PBE0": 0.4, "HISS": 0.53, "HSE06, relaxed": 0.41}, "barrier_eV": {"r²SCAN": 0.66, "HSE06": 0.72, "DD-PBE0": 0.73, "HISS": 0.83, "HSE06, relaxed": 0.7}, "barrier's_range_across_methods": {"eV": 0.17, "percent_of_their_mean": 24}, "zero-point_change_eV": -0.12, "rates": {"100 °C": {"prefactor_THz": 530.0, "log10_of_the_rate_per_second": {"r²SCAN": 5.8, "HSE06": 5.0, "DD-PBE0": 4.9, "HISS": 3.5, "HSE06, relaxed": 5.2}, "range_in_decades": 2.3, "H's_rate_over_D's": 5.0}, "250 °C": {"prefactor_THz": 150.0, "log10_of_the_rate_per_second": {"r²SCAN": 7.8, "HSE06": 7.2, "DD-PBE0": 7.2, "HISS": 6.1, "HSE06, relaxed": 7.4}, "range_in_decades": 1.7, "H's_rate_over_D's": 3.1}, "400 °C": {"prefactor_THz": 79.0, "log10_of_the_rate_per_second": {"r²SCAN": 8.9, "HSE06": 8.5, "DD-PBE0": 8.5, "HISS": 7.6, "HSE06, relaxed": 8.6}, "range_in_decades": 1.3, "H's_rate_over_D's": 2.4}}}]}, {"charge": "−1", "start": {"hydrogen_is": "H on metal", "hydrogen": [{"nearest_O_Å": 2.391, "its_metals": "In at 1.80 Å (5 O), In at 2.09 Å (5 O)", "Bader_charge_e": -0.46}]}, "search": "43 relaxations at neighbouring places, 11 NEBs and 20 saddles", "ionising": "It can give electrons to the conduction band, as it becomes a hydroxyl. In r²SCAN the lowest such way found has its top 1.36 eV over the start. That is only an upper bound, and has no rate, since the band lies well over its true edge at this k-point.", "hops": "None with a converged saddle and its electrons trapped all the way was found within about 2.5 eV, which doesn't show that there is none."}], "note_on_the_runs": "A run of rough relaxations has up to four, with the time of all and the steps of the longest.", "run_times": ["rough r²SCAN relaxations of a search, in our DFT code, 18 runs (166 atoms): 125 to 2,031 s each on 4 vCPUs (AMD EPYC, Intel Xeon).", "rough r²SCAN bands, with their saddles and descents, in our DFT code, 48 runs (166 atoms): 357 to 13,037 s each on 4 vCPUs (AMD EPYC, Intel Xeon).", "r²SCAN saddle search and single point, in our DFT code, 4 runs (166 atoms): 442 to 1,141 s each on 8 vCPUs (AMD EPYC, Intel Xeon).", "single points in HSE06, DD-PBE0, HISS, with the search for lower states, in our DFT code, 6 runs (166 atoms): 50 to 58 s each on one H100.", "HSE06 saddle search and single point, in our DFT code, 3 runs (166 atoms): 40 to 79 s each on one H100.", "r²SCAN relaxation and single point, in our DFT code, 3 runs (166 atoms): 375 to 1,023 s each on 8 vCPUs (AMD EPYC, Intel Xeon).", "HSE06 relaxation and single point, in our DFT code, 3 runs (166 atoms): 25 to 31 s each on one H100.", "the whole cell's rough r²SCAN force constants, by finite differences, in our DFT code, 5 runs (166 atoms): 201 to 263 s each on one H100.", "single points in r²SCAN, HSE06, DD-PBE0, HISS, with the search for lower states, in our DFT code, 2 runs (166 atoms): 52 to 60 s each on one H100."]}